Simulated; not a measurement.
{"formula": "YNi", "space_group": "Cmcm", "property": "plasma frequency and Fermi velocity", "method": {"name": "r²SCAN", "program": "The DFT code and BoltzTraP2 26.3.1", "known_error": "In our tests on 28 metals, its plasma frequencies missed the measured ones by 13% in the median and were mostly too high, most of all in the magnets Fe and FeSn, at 1.7 and 2.6 times the measured."}, "notes": ["BoltzTraP2 interpolated the bands from 1089 irreducible k-points. The sums over the Fermi surface are at 300 K, without spin–orbit coupling. The plasma frequency is Drude's, unscreened. All electrons are taken to have one mean free path λ, which isn't calculated. Correlations that make electrons heavier are left out."], "values": {"plasma_frequency_eV": 4.31, "rms_fermi_velocity_1e5_m_per_s": 4.39, "resistivity_times_mean_free_path_1e-16_ohm_m2": 12.2, "lowest_plasma_frequency_eV": 3.27, "highest_plasma_frequency_eV": 5.07, "resistivity_times_mean_free_path_along_best_axis_1e-16_ohm_m2": 8.95, "resistivity_times_mean_free_path_along_worst_axis_1e-16_ohm_m2": 20.8}, "structure": {"cell": {"a": 3.818, "b": 10.369, "c": 4.062}, "sites": [["Y", "4c", 0, 0.1397, 0.25], ["Ni", "4c", 0, 0.4317, 0.25]], "relaxed_in": "r²SCAN", "starting_structure": "a calculated one from the Alexandria database"}, "ground_state": {"method": "r²SCAN", "program": "dft", "energy_above_hull_meV_per_atom": 0, "magnetic_order": "none"}, "notes_on_the_results": {"notes": ["The plasma frequency is 5.07 eV along c, 4.40 along a and 3.27 along b, with a root mean square of 4.31. On their own k-mesh, these sums have 0.74 states per eV and atom at the Fermi level.", "The resistivity times λ is 8.95 × 10⁻¹⁶ Ω m² along c, 11.7 along a and 20.8 along b, with a harmonic mean of 12.2."]}, "run_times": {"this_property": ["r²SCAN single point with band energies, 4 runs (4 atoms, 560 k-points): from 11 s (bands at 168 k-points) to 16 s (bands at 320 k-points) on 4 vCPUs (AMD EPYC), summing to 54 s.", "r²SCAN single point with band energies (4 atoms, 560 k-points, bands at 1,089 k-points): 9 s on 16 vCPUs (AMD EPYC).", "BoltzTraP2, band interpolation and Boltzmann transport, 3 runs (4 atoms, 3 bands): from 4 s (428 irreducible k-points) to 6 s (1,089 irreducible k-points) on 4 vCPUs (AMD EPYC), summing to 16 s.", "Together these used 7.1 vCPU-minutes."]}}